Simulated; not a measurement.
{"formula": "Na2TlMnF8", "space_group": "C2/m", "property": "magnetic ground state among collinear orders", "method": {"name": "r²SCAN+U (U = 1.7 eV on Mn)", "program": "dft", "known_error": "On oxides and halides with a U in our tests, it told rightly whether a magnet has a net moment or is an antiferromagnet in 158 of 184, missed measured ordered moments by 0.3 μB on average, and gave an order to 10 of 11 that really have none. Its competing phases and elements may have used any of our builds. Put on one zero, their energies agreed within 0.13 meV per atom in nine of ten, but about one magnetic run in fifty ended in another state."}, "notes": ["The moments are spins alone, and a site's is that within a sphere whose radius is about 0.4 of its atom's shortest bond.", "A label such as F4 counts that element's sites, in the structure's order.", "The values with spin–orbit coupling rest on a further run, with no atom moved and the spins started along c. All the others leave it out.", "In our tests on five chlorides and bromides, the gap in r²SCAN with a U was up to 1.5 eV too narrow. We have tested no fluoride, whose gap may be several eV too narrow."], "caution": "Some of these results are doubtful; see the notes after them.", "values": {"magnetic_order": "ferromagnetic", "kind_of_order_is_decided_in_this_method": false, "net_moment_μB_per_formula_unit": 4.0, "magnetisation_T": 0.28, "site_moments_μB": {"Mn": 3.26, "F4": 0.04}, "with_spin_orbit": {"sizes_of_spin_moments_μB": {"Mn": 3.26}, "net_spin_moment_μB_per_formula_unit": 4.0}, "without_it_on_the_same_k_points": {"sizes_of_spin_moments_μB": {"Mn": 3.26}, "net_spin_moment_μB_per_formula_unit": 4.0}, "list_of_orders": [{"order": "spins opposed in none of the Mn–Mn pairs at 4.97 Å and all at 6.76 Å", "energy_meV_per_magnetic_atom": -0.2}, {"order": "spins opposed in half of the Mn–Mn pairs at 4.97 Å and all at 6.76 Å", "energy_meV_per_magnetic_atom": -0.2}, {"order": "spins opposed in all of the Mn–Mn pairs at 4.97 Å and all at 6.76 Å", "energy_meV_per_magnetic_atom": -0.1}, {"order": "spins opposed in half of the Mn–Mn pairs at 4.97 Å and none at 6.76 Å", "energy_meV_per_magnetic_atom": 0.0}, {"order": "parallel spins", "energy_meV_per_magnetic_atom": 0}]}, "structure": {"cell": {"a": 7.158, "b": 6.891, "c": 6.762, "beta": 91.44}, "sites": [["Na", "4i", 0.498, 0, 0.7373], ["Tl", "2a", 0, 0, 0], ["Mn", "2c", 0, 0, 0.5], ["F", "4g", 0, 0.3003, 0], ["F", "4h", 0, 0.2638, 0.5], ["F", "4i", 0.1796, 0, 0.7226], ["F", "4i", 0.1873, 0, 0.2652]], "relaxed_in": "r²SCAN+U (U = 1.7 eV on Mn)", "starting_structure": "a calculated one from the Alexandria database"}, "ground_state": {"method": "r²SCAN+U", "program": "dft", "energy_above_hull_meV_per_atom": 29}, "notes_on_the_results": {"notes": ["By their coarse meshes of k-points, the list's energies can be several meV off.", "The lowest orders that were compared lie within 1 meV per magnetic atom of each other, so in this method the crystal would order only below about 10 K, if at all, unless other pairs of spins couple more strongly.", "The magnetic order is undecided, since the lowest states are too close to rank with confidence. One of them has opposed spins and no net moment, and the values are for another.", "No state is clearly lower than this one, of those found from six collinear starts. The list's distances and energies, per Mn, are from rougher runs with fewer k-points, on the structure relaxed from parallel spins. With the full k-points, and relaxed only where that promised a gain, the best other state lies 0.2 meV per Mn lower. That is so slight that parallel spins are shown by convention. The gap depends on the order: in r²SCAN+U and on the same k-points, another state, with opposed spins and no net moment, has a gap that is 0.12 eV wider. The list leaves out further states, from 0.0 up.", "The electrons with a U may settle in several states, and this is the lowest that a search found in this cell."]}}